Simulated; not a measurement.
{"formula": "Ag2GeTe2Se", "space_group": "Cmc2_1", "property": "refractive index and optical absorption", "method": {"name": "r²SCAN+rVV10 by independent particles, moved to HSE06's gap, without excitons, local fields, phonons or spin–orbit coupling", "program": "dft", "known_error": "In our tests on 54 crystals with direct gaps over 1.2 eV, it missed the refractive index measured below the gap by 3% on average, while Abbe numbers were about a quarter too high, and absorption near the edge was often only half the measured."}, "notes": ["The onsets share the error of HSE06's gap. In our tests on 80 compounds of Cu or Ag, HSE06 missed the measured gap by 0.35 eV on average, and was usually too narrow.", "The remaining notes are on the crystal's structure and ground state.", "The ground state's two gaps alone don't show whether spin–orbit coupling has inverted the bands.", "r²SCAN+rVV10 puts Cu's and Ag's filled d levels too high, so such a compound's gap is typically 0.6 to 1.1 eV too narrow, and can close."], "caution": "Some of these results are doubtful; see the notes after them.", "values": {"refractive_index_at_long_wavelengths": 3.43, "electronic_permittivity": 11.8, "refractive_index_at_589_nm": 3.21, "refractive_index_at_589_nm_by_polarisation": {"along a": 3.07, "along b": 2.92, "along c": 3.6}, "birefringence_at_long_wavelengths": 0.242, "birefringence_at_589_nm": 0.674, "abbe_number": null, "onset_of_direct_absorption_at_1_per_μm_eV": 0.79, "onset_above_band_gap_eV": 0.2, "onset_of_direct_absorption_at_10_per_μm_eV": 1.27, "direct_absorption_at_589_nm_per_μm": 19, "efficiency_of_an_ideal_solar_cell_0.5_μm_thick_by_direct_absorption_percent": 16.7}, "structure": {"cell": {"a": 13.163, "b": 7.478, "c": 7.023}, "sites": [["Ag", "8b", 0.1513, 0.165, 0], ["Ge", "4a", 0, 0.3503, 0.4902], ["Te", "8b", 0.1616, 0.1884, 0.3897], ["Se", "4a", 0, 0.3504, 0.851]], "relaxed_in": "r²SCAN+rVV10", "starting_structure": "a calculated one from the Alexandria database"}, "ground_state": {"method": "r²SCAN+rVV10", "program": "dft", "energy_above_hull_meV_per_atom": 44, "magnetic_order": "none"}, "notes_on_the_results": {"notes": ["Every transition is moved up by 0.38 eV, which makes the least direct gap 0.72 eV, as in HSE06. The band gap in HSE06 is 0.59 eV, and without phonons nothing is absorbed between the two.", "The transition across r²SCAN+rVV10's least direct gap, at Γ, is allowed: its Kane energy 2|p|²/m is 1.27 eV, as a mean over polarisations (0.00 along a, 3.8 along b and 0.00 along c). Another strong transition lies only 0.13 eV higher, and isn't counted.", "Some polarisation reaches 1 per μm at 0.73 eV, and at 0.89 eV all of them do, a spread of 0.15 eV. By axis, it is first reached at 0.89 eV along a, 0.73 eV along b and 0.80 eV along c.", "Up to 8 eV, the mean ε₂, smoothed, has peaks of 9.3 at 1.4 eV, 7.4 at 2.4 eV, 9.1 at 4.0 eV and 9.4 at 5.7 eV.", "Light of 589 nm lies above the direct gap, so the index there is the real part of a complex one, which we haven't tested and which can change fast with the wavelength. The mean index doesn't rise from 656 nm to 486, where it is 3.11 and 2.85, so it has no Abbe number.", "Sunlight (AM1.5G) offers 62.5 mA/cm² above the band gap of 0.59 eV, of which a film 500 nm thick on a mirror, with no reflection at its front, absorbs 56.2 by direct transitions. With only the radiative loss of a perfect absorber with that gap, a film's efficiency would be 16.7%. That is as uncertain as the absorption near the edge.", "The shift exceeds the gap that it corrects, so the strength of the absorption near the edge is uncertain. If p, d or f levels of Te form a band edge, spin–orbit coupling mixes them, which can shrink the spread between polarisations.", "Spin–orbit coupling, which is left out, narrows the least direct gap by 0.17 eV, and may move the onsets by as much."]}, "run_times": {"this_property": ["HSE06 single point with band energies, 2 runs (12 atoms, 48 k-points): 59 s (bands at 5 k-points) and 2.2 min (bands at 4 k-points) on 16 vCPUs.", "HSE06 single point (12 atoms, 48 k-points): 3.0 min on 16 vCPUs (AMD EPYC).", "r²SCAN+rVV10 single point with independent-particle optics, 2 runs (12 atoms, 96 k-points): 47 s (1 k-point for the optics, 16 empty bands) and 14 min (62 empty bands) on 4 vCPUs (AMD EPYC).", "Together these used 2.7 vCPU-hours."]}}